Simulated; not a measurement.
{"formula": "LiWPt6", "space_group": "P4/mmm", "property": "Bader charges", "method": {"name": "r²SCAN, with Bader's analysis of the density", "program": "our DFT code", "known_error": "In our tests on over 100 crystals, our DFT code's and VASP's mean charges of an element differed by 0.01 e in the median, and by about 0.3 e at most, in perchlorates, where our DFT code's match a calculation with all the electrons."}, "notes": ["Sites are numbered by element in the order of the structure's list, and are given only where an element's atoms differ by 0.05 e or more.", "A Bader charge is not an oxidation state: in a salt it's usually smaller, and in an alloy it also counts how the atoms share the space.", "Our own script averages the atoms' charges, and gives any maximum of the density on a bond between two like atoms of a non-metal or metalloid to those atoms.", "Electrons between the atoms, as in an electride, count as an atom's unless the density has a maximum there.", "The values leave out spin–orbit coupling."], "values": {"mean_charges_e": {"Li": 0.87, "W": 1.48, "Pt": -0.39}, "charges_of_unlike_sites_e": {"Pt1": -0.35, "Pt2": -0.42, "Pt3": -0.39}, "mean_basin_volumes_Å3": {"Li": 3.0, "W": 12.2, "Pt": 17.2}}, "structure": {"cell": {"a": 3.921, "c": 7.692}, "sites": [["Li", "1a", 0, 0, 0], ["W", "1b", 0, 0, 0.5], ["Pt", "1c", 0.5, 0.5, 0], ["Pt", "1d", 0.5, 0.5, 0.5], ["Pt", "4i", 0, 0.5, 0.2521]], "relaxed_in": "r²SCAN", "starting_structure": "a calculated one from the Alexandria database"}, "ground_state": {"method": "r²SCAN", "program": "our DFT code", "energy_above_hull_meV_per_atom": 0, "magnetic_order": "none"}, "run_times": {"this_property": ["Our DFT code, r²SCAN single point with Bader charges (8 atoms, 810 k-points): 38 s on 4 vCPUs (Intel Xeon)."]}}